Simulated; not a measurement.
{"title": "Diffusion of Y through CoSi₂, by Co vacancies", "series": ["Guests in CoSi₂, on the Co site", "Y in silicides, on a metal's site"], "method": "Plane-wave PAW DFT in our DFT code, in a neutral periodic cell of the ideal crystal, of fixed size, at 0 K, with no zero-point energy or spin–orbit coupling. The learned potential PET-OMat-S 1.0 proposed starting structures, and gives none of the values. r²SCAN relaxed them with quicker settings: a 2×2×2 k-mesh, a smearing of 0.2 eV, coarser grids, larger cores for a host's late metals, and plane waves that fade out around 390 eV. r²SCAN's energies are single points at those structures, on a 5×5×5 mesh (interpolated from a coarser one) with that cutoff at 510 eV and a search for lower electronic and magnetic states, and are extrapolated from a smearing of 0.1 eV to none. PBEsol, RPBE and optB86b-vdW gave single points on the coarse mesh, with spin only where r²SCAN has moments and with those structures stretched to each one's own lattice, and take r²SCAN's correction for the mesh.", "search": "The potential found 28 forms and tried 150 paths between them. r²SCAN then made 22 relaxations, screened the saddles that could matter by single points, and made 13 climbing-image elastic bands, from bent starts. No saddle's vibrations were calculated. The search allows one vacancy, within 6.8 Å of the guest, and at most one host atom on a wrong site, so it leaves out clusters of vacancies. This is diffusion through the perfect lattice, while in a real film grain boundaries are often much faster.", "definitions": "The migration barrier is the highest saddle of the lowest path found on which the guest can travel without end, over the defect's lowest form. The pair has to travel as a whole, so the vacancy must also get round the guest, or leave it and come back. A binding energy is positive where the two attract. The activation energies are the highest saddle over the lone guest on its site, with and without the cost of making the vacancy, and hold at low temperature while few guests are paired. But where a vacancy costs less than the binding energy, most guests on these sites are paired in equilibrium, so the one with equilibrium vacancies counts from the pair, and equals the migration barrier. Clusters aren't allowed for. A guest that prefers another sort of site has to pay that difference too. A removed host atom goes to a reservoir at either of two limits. Each is where the host meets that pure element (hexagonal close-packed Co; diamond-cubic Si) or, if that comes first, where the other element's vacancies cost nothing. Each method has its own limits, which are named as in r²SCAN. These are outer bounds, which ignore antisites, the host's other compounds and any that the guest would form. A relaxation volume is by how much the defect would swell a free crystal, and directions are on the conventional cell's three axes.", "known_errors": "Against measurements, the main method's activation energies with equilibrium vacancies, taken at a pure element's chemical potential or midway between the two and not at these records' narrower limits, were 51% off on average (2.25 eV, and at worst 101% too high, for Mo in MoSi₂) for 10 cases in TiC, ZrC, NbC, NiAl, MoSi₂, TiSi₂, CoSi₂ and TiN, and 9 were too high. That misses our mark for the values. The other functionals erred alike. The cell's size and the search's limits explain a part. The rest, which wasn't tested, is probably that real samples are off stoichiometry, and diffuse by clusters of defects or along boundaries. So diffusion in a real film may be many decades faster. The barrier wasn't checked apart from the other terms. In tests, a final mesh 1.6 times as dense moved 9 barriers by 0.01 eV on average (0.4% of their size, and 0.03 eV at most), and 21 vacancies' formation energies by 0.03 eV on average (1.4% of their size, and 0.13 eV at most). Cells of twice the size moved 14 barriers by 0.09 eV on average (3.0% of their size, and 0.39 eV at most), and 12 vacancies' formation energies by 0.07 eV on average (2.3% of their size, and 0.29 eV at most). VASP in our DFT code's place moved 7 barriers by 0.01 eV on average (0.3% of their size, and 0.02 eV at most), and 4 vacancies' formation energies by 0.01 eV on average (0.3% of their size, and 0.02 eV at most). The search can miss a lower path or form. Of 53 routes that a test searched again, twice as hard and with other potentials, 4 ended with a saddle or a resting form over 0.1 eV lower, and 2 with one that much higher, by up to 23% of the barrier. Binding energies are less sure in proportion. The denser mesh moved 7 of them by 0.03 eV on average (9% of their size, and 0.06 eV at most), and the larger cells moved 10 by 0.04 eV (10%, and 0.14 eV at most).", "doubts": ["Some of these results are doubtful; see the notes after them."], "host": {"name": "CoSi₂", "structure": "fluorite", "space_group": "Fm-3m (225)", "r²SCAN lattice constants, Å": [5.316, 5.316, 5.316], "r²SCAN bulk modulus, GPa": 197, "supercell": "192 sites, at least 15.04 Å from their images", "formation energy, eV per atom": {"r²SCAN": -0.41, "PBEsol": -0.58, "RPBE": -0.41, "optB86b-vdW": -0.45}, "r²SCAN mean Bader charges, e": {"Co": -1.16, "Si": 0.58}, "r²SCAN chemical potentials, in eV from the pure elements'": {"Co-rich": {"Co": 0.0, "Si": -0.62}, "Si-rich": {"Co": -1.23, "Si": 0.0}}}, "values": {"migration barrier, eV": {"r²SCAN": 2.91, "PBEsol": 2.76, "RPBE": 2.49, "optB86b-vdW": 2.62}, "vacancy's formation energy, eV": {"against pure Co": {"r²SCAN": 2.06, "PBEsol": 2.29, "RPBE": 2.05, "optB86b-vdW": 2.11}, "Co-rich": {"r²SCAN": 2.06, "PBEsol": 2.29, "RPBE": 2.05, "optB86b-vdW": 2.11}, "Si-rich": {"r²SCAN": 0.83, "PBEsol": 0.55, "RPBE": 0.81, "optB86b-vdW": 0.77}}, "activation energy with equilibrium vacancies, eV": {"Co-rich": {"r²SCAN": 3.31, "PBEsol": 3.48, "RPBE": 2.95, "optB86b-vdW": 3.13}, "Si-rich": {"r²SCAN": 2.91, "PBEsol": 2.76, "RPBE": 2.49, "optB86b-vdW": 2.62}}, "binding energy of the lowest pair, eV": {"r²SCAN": 1.66, "PBEsol": 1.58, "RPBE": 1.59, "optB86b-vdW": 1.6}, "activation energy at a fixed concentration of vacancies, eV": {"r²SCAN": 1.25, "PBEsol": 1.19, "RPBE": 0.9, "optB86b-vdW": 1.02}, "the path's highest hop that moves the guest": {"in which": "an atom of Co moves 2.51 Å, the guest moves 1.09 Å and an atom of Si moves 1.01 Å", "its top over the lowest pair, eV": {"r²SCAN": 2.91, "PBEsol": 2.81, "RPBE": 2.59, "optB86b-vdW": 2.67}}, "directions": "That barrier is for travel in all three dimensions.", "agreement": "r²SCAN, PBEsol, RPBE and optB86b-vdW put the migration barrier from 2.49 to 2.91 eV, a spread of 14% of r²SCAN's value."}, "rates": {"about": "Each is log₁₀ of a rate in s⁻¹, as ν exp(−E/kT) with that functional's energy. ν is 5.2 THz, the frequency in a sine-shaped well of the limiting hop's r²SCAN height, length and mass. That leaves out the entropy and the number of equivalent hops, which can add two or more decades, and an error of 0.1 eV is 0.75 decades at 400 °C.", "one pair's passages over the highest saddle": {"100 °C": {"r²SCAN": -26.6, "PBEsol": -24.6, "RPBE": -20.9, "optB86b-vdW": -22.7}, "400 °C": {"r²SCAN": -9.1, "PBEsol": -8.0, "RPBE": -5.9, "optB86b-vdW": -6.9}, "800 °C": {"r²SCAN": -0.9, "PBEsol": -0.3, "RPBE": 1.0, "optB86b-vdW": 0.4}}}, "the lowest form, in r²SCAN": {"form": "The guest lies off the sites, 0.81 Å from the nearest. Empty or shared sites: Si (0.8 Å from the guest), Co (1.6 Å from the guest). An atom of Si (2.8 Å from the guest) stands on a site of Co.", "guest's nearest atoms' distances, Å": {"Co": [2.65, 2.65], "Si": [2.65, 2.65, 2.77, 2.82, 2.99, 3.08, 3.24, 3.24, 3.29, 3.29]}, "guest's Bader charge, e": 1.53, "guest's Bader volume, Å³": 14.1, "guest's moment, μB": 0.0, "relaxation volume, Å³": 17.6, "atoms around the guest (x y z from it, Å)": "Co -1.59 1.92 -0.90; Si -0.39 0.84 -2.48; Si -0.39 -2.48 0.84; Co -1.59 -0.90 1.93; Si 2.66 0.53 0.53; Si 1.11 1.84 1.84; Si -2.88 0.56 0.56; Si -0.23 -2.17 -2.17; Si 2.38 0.60 -2.11; Si 2.38 -2.11 0.60; Si -0.29 3.24 0.44; Si -0.29 0.44 3.25"}, "the highest saddle, in r²SCAN": {"on a hop in which": "an atom of Co moves 2.51 Å, the guest moves 1.09 Å and an atom of Si moves 1.01 Å", "guest's nearest atoms' distances, Å": {"Si": [2.66, 2.68, 2.76, 2.78, 3.02, 3.12, 3.17, 3.2, 3.21, 3.31], "Co": [2.67, 2.69, 3.07]}, "guest's Bader charge, e": 1.54, "guest's Bader volume, Å³": 14.0, "guest's moment, μB": 0.0, "relaxation volume, Å³": 24.8, "atoms around the guest (x y z from it, Å)": "Si -0.54 0.77 -2.49; Co -1.69 1.86 -0.91; Si -0.45 -2.50 0.84; Co -1.63 -0.92 1.93; Si 2.67 0.38 0.62; Si 1.05 1.80 1.84; Si -2.93 0.50 0.56; Co 2.24 1.93 -0.83; Si -0.30 -2.21 -2.18; Si 2.23 0.29 -2.23; Si -0.38 3.15 0.44; Si 2.33 -2.13 0.60; Si -0.36 0.41 3.27"}, "path": {"about": "Energies here are r²SCAN's with the quicker settings, over form A, which is the lowest with the final ones. These hops can be repeated without end, and each round advances the guest by 1.88 Å along [1 0 -1] on average.", "forms": {"A": {"energy, eV": 0.0, "form": "The guest lies off the sites, 0.81 Å from the nearest. Empty or shared sites: Si (0.8 Å from the guest), Co (1.6 Å from the guest). An atom of Si (2.8 Å from the guest) stands on a site of Co."}, "B": {"energy, eV": 1.06, "form": "The guest lies off the sites, 1.29 Å from the nearest. Empty or shared sites: Si (1.3 Å from the guest), Co (1.4 Å from the guest), Si (1.6 Å from the guest). An atom of Si (2.6 Å from the guest) stands on a site of Co. An atom of Si (3.0 Å from the guest) lies off the sites, 2.3 Å from an atom of Co."}, "C": {"energy, eV": 1.7, "form": "The guest lies off the sites, 1.24 Å from the nearest. Empty or shared sites: Si (1.2 Å from the guest), Si (1.4 Å from the guest), Co (1.9 Å from the guest), Co (1.9 Å from the guest). An atom of Si (2.9 Å from the guest) lies off the sites, 2.34 Å from an atom of Co. An atom of Si (2.9 Å from the guest) lies off the sites, 2.29 Å from an atom of Co."}, "D": {"energy, eV": 1.51, "form": "The guest lies off the sites, 1.38 Å from the nearest. Empty or shared sites: Si (1.4 Å from the guest), Co (1.5 Å from the guest), Si (1.8 Å from the guest), Co (3.9 Å from the guest). An atom of Si (2.7 Å from the guest) stands on a site of Co. An atom of Co (2.7 Å from the guest) lies off the sites, 2.25 Å from an atom of Si. An atom of Si (2.9 Å from the guest) lies off the sites, 2.29 Å from an atom of Si."}, "E": {"energy, eV": 2.55, "form": "The guest lies off the sites, 0.74 Å from the nearest. Empty or shared sites: Co (0.7 Å from the guest), Si (1.7 Å from the guest), Si (1.8 Å from the guest), Co (3.6 Å from the guest), Co (4.3 Å from the guest). An atom of Si (2.6 Å from the guest) lies off the sites, 2.15 Å from an atom of Co. An atom of Si (2.6 Å from the guest) lies off the sites, 2.32 Å from an atom of Co. An atom of Co (2.9 Å from the guest) lies off the sites, 2.25 Å from an atom of Si."}, "F": {"energy, eV": 2.64, "form": "The guest is on a site of Co, 0.55 Å from its centre. Empty or shared sites: Si (1.9 Å from the guest), Si (1.9 Å from the guest), Co (4.0 Å from the guest), Co (4.0 Å from the guest). An atom of Si (2.6 Å from the guest) lies off the sites, 2.16 Å from an atom of Co. An atom of Si (2.7 Å from the guest) lies off the sites, 2.16 Å from an atom of Co. An atom of Co (2.8 Å from the guest) lies off the sites, 2.23 Å from an atom of Si."}}, "hops": [{"from": "A", "to": "B", "in which": "an atom of Si moves 1.88 Å and the guest moves 1.04 Å", "top, eV": 1.22}, {"from": "B", "to": "C", "in which": "an atom of Si moves 2.68 Å", "top, eV": 2.78}, {"from": "C", "to": "B", "in which": "an atom of Si moves 2.68 Å", "top, eV": 2.78}, {"from": "B", "to": "A", "in which": "an atom of Si moves 1.88 Å and the guest moves 1.04 Å", "top, eV": 1.22}, {"from": "A", "to": "D", "in which": "an atom of Co moves 2.51 Å, the guest moves 1.09 Å and an atom of Si moves 1.01 Å", "top, eV": 2.89}, {"from": "D", "to": "E", "in which": "an atom of Si moves 1.68 Å, the guest moves 1.21 Å and an atom of Si moves 1.19 Å", "top, eV": 2.65}, {"from": "E", "to": "F", "in which": "the guest moves 0.79 Å", "top, eV": 2.65}, {"from": "F", "to": "E", "in which": "the guest moves 0.79 Å", "top, eV": 2.65}, {"from": "E", "to": "D", "in which": "an atom of Si moves 1.68 Å, the guest moves 1.21 Å and an atom of Si moves 1.19 Å", "top, eV": 2.65}, {"from": "D", "to": "A", "in which": "an atom of Co moves 2.51 Å, the guest moves 1.09 Å and an atom of Si moves 1.01 Å", "top, eV": 2.89}]}, "notes_on_the_results": {"doubts": ["The host's atoms are arranged otherwise in the lowest pair than round the lone vacancy. The other methods take r²SCAN's choice for each, which may itself make their binding energies differ."]}, "run_times": ["r²SCAN relaxation of the perfect supercell, in our DFT code (192 atoms): 121 s on 16 vCPUs (AMD EPYC).", "r²SCAN single points at the full cutoff, on the fine mesh with a search for lower electronic states, and on the coarse mesh, in our DFT code, 8 runs (191 to 192 atoms): 840 to 2,994 s each on 32 vCPUs (AMD EPYC, AMD EPYC 9755, Intel Xeon).", "single points in PBEsol, RPBE, optB86b-vdW, in our DFT code, 4 runs (191 to 192 atoms): 211 to 1,844 s each on 8 vCPUs (AMD EPYC, AMD EPYC 9755, Intel Xeon).", "relaxations of a reference crystal or molecule in each functional, in our DFT code, 8 runs (2 to 8 atoms): 6 to 29 s each on 8 vCPUs (AMD EPYC).", "a search for forms and paths with the learned potential PET-OMat-S 1.0, which only proposes structures (191 atoms): 2,595 s on 8 vCPUs (AMD EPYC).", "a stretch of the search for the lowest path, which is many r²SCAN relaxations and elastic bands, in our DFT code, 6 runs (191 atoms): 2,247 to 5,393 s each on 16 vCPUs (Intel Xeon).", "a search for single sites' forms with the learned potential PET-OMat-S 1.0, which only proposes structures, 2 runs (191 to 192 atoms): 150 to 901 s each on 4 vCPUs (AMD EPYC, Intel Xeon).", "r²SCAN relaxations of one site, in our DFT code, 2 runs (191 to 192 atoms): 93 to 2,988 s each on 8 vCPUs (AMD EPYC, Intel Xeon)."]}